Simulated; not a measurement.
{"formula": "Nd(OH)2Cl", "space_group": "P2_1/m", "property": "refractive index and optical absorption", "method": {"name": "r²SCAN by independent particles, moved to HSE06's gap, without excitons, local fields, phonons or spin–orbit coupling", "program": "our DFT code"}, "notes": ["The 4f electrons of Nd are held in the core, so every transition from or to them is missing, and the real crystal can absorb light below these onsets.", "The onsets share the error of HSE06's gap. In our tests on 19 crystals other than halides to which it gave over 6 eV, HSE06 missed the measured gap, mostly an edge of absorption, by 0.65 eV on average, and was usually too narrow.", "The remaining notes are on the crystal's structure and ground state.", "Nd is calculated as trivalent, with its 4f electrons held in the core, so their moment and levels are left out. Its PAW file is pslibrary's, regenerated with an added f projector that was set by agreement with VASP.", "The gap in r²SCAN is usually too narrow, but the 4f levels that are left out, above all Pr's and Tb's, can really lie inside a wide gap, and make the real one narrower still."], "values": {"refractive_index_at_long_wavelengths": 1.81, "electronic_permittivity": 3.28, "refractive_index_at_589_nm": 1.83, "refractive_index_at_589_nm_by_polarisation": {"nearly perpendicular to the bc plane": 1.82, "along b": 1.84, "at 3° from c": 1.84}, "birefringence_at_long_wavelengths": 0.024, "birefringence_at_589_nm": 0.024, "abbe_number": 51, "onset_of_direct_absorption_at_1_per_μm_eV": 7.11, "onset_above_band_gap_eV": 0.66, "onset_of_direct_absorption_at_10_per_μm_eV": 7.52, "direct_absorption_at_589_nm_per_μm": 0, "efficiency_of_an_ideal_solar_cell_0.5_μm_thick_by_direct_absorption_percent": 0.0}, "structure": {"cell": {"a": 6.226, "b": 3.889, "c": 6.863, "beta": 113.37}, "sites": [["Nd", "2e", 0.188, 0.25, 0.3655], ["O", "2e", 0.0754, 0.25, 0.6654], ["O", "2e", 0.6008, 0.25, 0.419], ["H", "2e", 0.202, 0.25, 0.8041], ["H", "2e", 0.6128, 0.25, 0.2831], ["Cl", "2e", 0.747, 0.25, 0.9412]], "relaxed_in": "r²SCAN", "starting_structure": "a measured one from the Crystallography Open Database"}, "ground_state": {"method": "r²SCAN", "program": "our DFT code", "energy_above_hull_meV_per_atom": 0, "magnetic_order_without_4f_moments": "none"}, "notes_on_the_results": {"notes": ["Every transition is moved up by 0.99 eV, which makes the least direct gap 6.45 eV, as in HSE06. That is also its band gap.", "The transition across r²SCAN's least direct gap, at Γ, is forbidden or nearly so: its Kane energy 2|p|²/m is under 0.01 eV. The first transition at that point whose mean Kane energy is 1 eV or more lies 0.65 eV higher.", "Direct absorption that is under 1 per μm, but can still matter in a thick piece, begins at the least direct gap of 6.45 eV.", "Some polarisation reaches 1 per μm at 7.03 eV, and at 7.31 eV all of them do, a spread of 0.28 eV. The first polarisation lies at 44° from a and the last along c, 67° apart.", "Up to 13 eV, the mean ε₂, smoothed, has a peak of 7.1 at 9.1 eV.", "The remaining notes are on the crystal's structure and ground state.", "An estimate puts this formula's other structure higher. It rests on a stored DFT result in VASP's r²SCAN, shifted by a fit to the scale of our DFT code's r²SCAN. Only the shift depends on a structure that a learned potential relaxed."], "on_the_method": {"known_error": "We have no test with 4f electrons held in the core, and in our tests on 54 other crystals with direct gaps over 1.2 eV, it missed the refractive index measured below the gap by 3% on average."}}, "run_times": {"this_property": ["Our DFT code, HSE06 single point with band energies (12 atoms, 45 k-points, bands at 5 k-points): 53 s on 16 vCPUs (AMD EPYC).", "Our DFT code, r²SCAN single point with independent-particle optics, 2 runs (12 atoms, 120 k-points): 13 s (1 k-point for the optics, 33 empty bands) and 3.1 min (45 empty bands) on 4 vCPUs (AMD EPYC).", "Together these used 28 vCPU-minutes."]}}